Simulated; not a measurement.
{"film": "amorphous In–Ga–Zn oxide (In:Ga:Zn = 1:3:2)", "defect": "one F in place of an O", "series": "F atoms in place of O in amorphous In–Ga–Zn oxide (In:Ga:Zn = 1:3:2), from site to site", "method": "Plane-wave PAW DFT in our DFT code, at the one k-point (¼, ¼, ¼) and at the film's own fixed lattice. r²SCAN found the structures, with the middle of a smooth cutoff at 330 eV in the searches and then at 540 eV. HSE06, DD-PBE0 and HISS are single points at those structures, at 510 eV. DD-PBE0 has 1/ε∞ = 0.294 of exact exchange, by the film's calculated ε∞, and HISS is a double range-separated hybrid. An even number of electrons was relaxed without spin, and then tested for a lower magnetic state in r²SCAN, but not in the hybrids. \"HSE06, relaxed\" is no single point, but has each structure converged again in HSE06. At each charge DFT relaxed starting structures about the site. Where a first round of those gave a form of the wanted sort, with an even number of electrons, a learned potential proposed more. The lowest form of that sort was taken, which needn't be the lowest in the cell. Where hops were searched, it then settled, step by step, into any lower minimum that it reaches with its charge kept, either over less than 0.2 eV or, if that minimum is no hop away, by a way no higher than its lowest hop. The film wasn't annealed about it. At +1 it's the ion F⁻ at the chosen O's site, or within 2.5 Å of it. At −1, r²SCAN searched for a form that traps two further electrons on metals, of which one lies within 4.2 Å of that site or of the ion. Where there is none, or the level (+1/−1) lies over the conduction edge, it's a shallow donor as far as this search shows, and any such trap is at most metastable. Its starts had the ion at or beside its site, so that form and level are for an ion that has had no time to diffuse away. Parting into a neutral vacancy and a distant ion is often lower, and is estimated apart, where both were calculated. That adds the vacancy's formation energy to that of the added ion that is its cell's lowest in r²SCAN, with no interaction or barrier. Charge 0 wasn't searched, since all three traps of one electron that we tested gave it to the band in a larger cell. A formation energy has the Fermi level at the same method's conduction edge, counts F from ½F₂ and O from ½O₂ at rest, and has Kumagai and Oba's correction for a charge's images. A level (q/q′) is the Fermi level at which those charges' lowest forms tie. Unless they say otherwise, levels are counted from the same method's conduction edge in the perfect cell, with its atoms at rest, so a positive one is in the band. The valence edge is that cell's highest filled level, and a level under it means that the holes would rather be in the band. Two charges' forms may lie at different places, and what is calculated from both then includes the energy of that move. The edges are from a 2×2×2 mesh through Γ. Electrons that spread over more than a quarter of the atoms are the band's, and give no value. Atoms' charges and spins, lengths and harmonic wavenumbers are r²SCAN's, the last with all but the defect's own atoms held. A free energy adds the ideal gases, those atoms' modes and an O₂'s spin states, less the chosen O's three modes for each O of the film that those atoms include or replace, and no other change in the film's vibrations or edges. To see whether the glass itself had relaxed, each of r²SCAN's forms was undone and relaxed, which can miss a gain. A form one hop away wasn't, and may include one. It's the end of a hop that was recorded, and others may end lower. In, Ga and Zn count as bonded to O, F or N within 2.65, 2.35 and 2.5 Å, and to Cl within 0.35 more. Two anions are bonded within 2.1 Å, or 2.3 with Cl. A metal's count of O leaves out an added O₂. Its bond to O is broken or made if it passes that length by 0.15 Å on both sides. Coordinates are in Å from the middle of the defect's anions, or from the O that has most of a lone hole, as are a form's distances to the chosen site and to other forms. The film's change leaves out any atom that is added or taken out, with its bonds.", "film's_making": "The film is modelled by 8 cubic, periodic and stoichiometric cells of 168 atoms, with no surface and no hydrogen of their own. A learned potential cooled each from a melt, at 10 K/ps from 1,900 to 700 K, at no pressure. r²SCAN relaxed the cells to zero pressure, though a cube keeps a shear stress of about 1 GPa, and aged them: it put a vacancy (neutral, and +2) or a proton at each O, or a hydride beside each metal atom, relaxed, undid that and relaxed again, and kept any form that was over 0.04 eV lower with no O–O or metal–metal bond. A wider search can still find lower ones. A sputtered or ALD film isn't made so, and its structure may differ.", "known_errors": "At 30 sites of ten such defects in three compositions, r²SCAN's search was repeated with up to twice the starts and other random shakes. Of their 55 forms, 51 kept their energy within 0.05 eV. The other four differed by 0.3 to 0.5 eV (20 to 35% of r²SCAN's mean gap), two each way, so a search can miss a lower form. The two that fell were among the five traps beside F or Cl, so the level (+1/−1) may well be too high, there by 0.15 eV. In cells four times as large, relaxed again in r²SCAN at the lower cutoff and with no new search, 55 formation energies moved by 0.13 eV, and 39 levels by 0.12 (root mean squares; both about 9% of that gap). Those of charged added O, of two holes and of two trapped electrons moved by up to 0.5. At the same structures, 16 r²SCAN levels differed in VASP by 0.04 eV, and 47 formation energies by 0.08 (root mean squares; 3 and 6% of that gap). From each method's conduction edge, 27 two-electron levels of added O, and of N, F or Cl in an O's place, lay on average 0.60 eV higher in r²SCAN than in the RPA with G₀W₀'s edge, and 0.42 higher in HSE06 (20 and 14% of G₀W₀'s gap). DD-PBE0's and HISS's differed from the RPA's by 2 and 4% of it (root mean squares).", "lab_check": "No energy or level of this defect in an amorphous film was compared with a measurement, so those and their trends with composition are unchecked. In crystals, the enthalpies of making ZnF₂ and GaF₃ from their metals' oxides and F₂, with O₂ given off, were compared with measured ones, at 298 K and with r²SCAN's harmonic modes. HSE06's were 2.5% off (0.05 eV for each F; a root mean square), within our bar of 0.2 eV, r²SCAN's and DD-PBE0's 3%, and HISS's 6%. In crystalline In₂O₃ and ZnO, r²SCAN's search found no form that traps further electrons. That agrees with measured films of In₂O₃ and (Mg,Zn)O, in which F is a shallow donor, though most of their F gives no carrier. HSE06's gap of amorphous InGaZnO₄ is 21% under measured ones, and DD-PBE0's and HISS's are 8 to 9% over.", "cell": {"atoms": "In12 Ga36 Zn24 O96", "side_Å": 12.77, "film's_density_g/cm³": 5.48}, "site": "cell 6, site 134 (Ga2Zn), an O that was chosen at random, apart from its cell's others", "that_O_in_the_perfect_film": {"its_metals_(and_how_many_O_each_has)": "Ga at 1.82 Å (4 O), Ga at 1.83 Å (4 O), Zn at 1.99 Å (5 O)", "Bader_charge_e": -1.31, "electron's_potential_energy_over_the_mean_at_O_eV": -0.18, "atoms_within_3.5_Å_of_it_xyz": "O 0.00 0.00 0.00; Ga 0.78 -1.36 0.91; Ga -0.48 0.13 -1.76; Zn -1.87 0.28 0.62; O -2.14 0.92 -1.37; Ga 0.71 2.57 0.60; O -1.19 2.51 0.66; O 2.55 -1.02 0.94; O 0.07 -2.92 0.14; O 2.01 2.05 -0.64; O 1.00 1.74 2.18; O -2.61 -1.53 0.28; O -1.33 -1.36 -2.42; O 0.64 -1.28 2.80; O 0.62 0.89 -2.98; O -2.09 0.54 2.53; Zn -1.74 -2.78 -0.95"}, "cell's_gap_eV": {"r²SCAN": 1.71, "HSE06": 2.84, "DD-PBE0": 3.98, "HISS": 3.83, "HSE06, relaxed": 2.96}, "calculated_static_permittivity_in_the_correction": 11.3, "charges": [{"charge": "+1", "starting_structures": "35, of which 1 went to another place or bonding", "it_is": "a fluoride ion", "its_anions": [{"atom": "F", "its_metals_(and_how_many_O_each_has)": "Ga at 1.93 Å (3 O), Ga at 1.98 Å (3 O), Zn at 2.22 Å (4 O)", "Bader_charge_e": -0.79}], "from_the_chosen_site_Å": 0.13, "film's_change": {"furthest_move": "Ga by 0.68 Å", "move_over_0.5_Å": "1 Ga", "bonds_broken": "1 Ga–O", "bonds_made": "1 Ga–O"}, "atoms_within_3.5_Å_xyz": "F 0.00 0.00 0.00; Ga -0.59 0.25 -1.82; Ga 0.74 -1.45 1.12; Zn -2.06 0.45 0.69; O -2.15 1.04 -1.26; O -0.22 -2.74 0.36; O 2.44 -0.93 1.05; Ga 0.68 2.73 0.72; O 1.92 2.12 -0.54; O -1.23 2.56 0.75; O -1.39 -1.28 -2.35; O 0.93 1.78 2.24; O -2.75 -1.32 0.20; O 0.61 0.98 -2.92; O 0.59 -1.20 2.96; Zn -1.81 -2.71 -0.86; O -2.15 0.61 2.61", "its_own_atoms'_wavenumbers_cm⁻¹": [438, 264, 230], "formation_energy_eV": {"r²SCAN": -0.2, "HSE06": 0.07, "DD-PBE0": 0.54, "HISS": 0.53, "HSE06, relaxed": 0.13}, "of_which_the_images'_correction_in_r²SCAN_eV": 0.12, "to_add_for_a_free_energy_eV": {"against": "1 bar of F₂ and 0.2 bar of O₂", "100 °C": -0.07}}, {"charge": "−1", "starting_structures": "41, of which 19 shared their charge with a band, or had no bond to hold it", "it_is": "a fluoride ion, with two electrons trapped near it", "its_anions": [{"atom": "F", "its_metals_(and_how_many_O_each_has)": "Ga at 2.10 Å (4 O), In at 2.17 Å (5 O), Zn at 2.28 Å (4 O)", "Bader_charge_e": -0.81}], "trapped_electrons": {"of_the_highest_filled_level": "Ga with 3 O has 17% (and gains 0.59 e), Ga with 3 O has 15% (and gains 0.59 e)", "closest_of_those_metals": "Ga–Ga at 2.69 Å, against 3.31 in the perfect film"}, "from_the_chosen_site_Å": 3.23, "film's_change": {"furthest_move": "Ga by 0.68 Å", "move_over_0.5_Å": "1 Ga", "bonds_broken": "1 Ga–O", "bonds_made": "1 Ga–O"}, "atoms_within_3.5_Å_xyz": "F 0.00 0.00 0.00; Ga 0.89 -0.28 1.87; In -2.12 0.01 0.46; Zn 1.08 2.00 -0.15; O -0.99 -0.55 2.21; O 1.75 0.86 -1.63; Ga 2.19 -0.83 -1.04; O 2.32 -0.92 0.77; O 1.16 1.54 1.79; O 0.91 -2.10 -1.53; O -1.81 -2.08 0.10; Ga -0.09 -2.89 -0.14; O -0.60 2.90 -0.43; O -2.66 0.34 -1.51", "its_own_atoms'_wavenumbers_cm⁻¹": [404, 300, 214], "trapped_electrons'_Kohn–Sham_level_from_the_conduction_edge_eV": {"r²SCAN": -1.17, "HSE06": -1.93, "DD-PBE0": -2.95, "HISS": -2.57, "HSE06, relaxed": -1.96}, "formation_energy_eV": {"r²SCAN": 0.65, "HSE06": 0.54, "DD-PBE0": 0.1, "HISS": 0.41, "HSE06, relaxed": 0.52}, "of_which_the_images'_correction_in_r²SCAN_eV": 0.14, "to_add_for_a_free_energy_eV": {"against": "1 bar of F₂ and 0.2 bar of O₂", "100 °C": -0.07}}], "between_the_charges'_forms_in_r²SCAN_Å": {"+1 and −1": 3.3}, "levels_from_the_conduction_edge_eV": {"(+1/−1)": {"r²SCAN": 0.43, "HSE06": 0.23, "DD-PBE0": -0.22, "HISS": -0.06, "HSE06, relaxed": 0.19}}, "stablest_of_these_charges_at_the_conduction_edge,_before_any_hop": {"r²SCAN": "+1", "HSE06": "+1", "DD-PBE0": "−1", "HISS": "−1", "HSE06, relaxed": "+1"}, "those_methods_agree_on_it": false, "formation_energy_of_this_site's_bare_vacancy,_before_any_settling_elsewhere,_by_charge_eV": {"+2": {"r²SCAN": 5.17, "HSE06": 5.49, "DD-PBE0": 6.52, "HISS": 6.73, "HSE06, relaxed": 5.58}, "0": {"r²SCAN": 3.77, "HSE06": 3.64, "DD-PBE0": 3.75, "HISS": 4.12, "HSE06, relaxed": 3.65}}, "energy_of_filling_it_from_½F₂,_with_electrons_at_the_conduction_edge_eV": {"from charge 0 to +1": {"r²SCAN": -3.97, "HSE06": -3.56, "DD-PBE0": -3.21, "HISS": -3.59, "HSE06, relaxed": -3.52}, "from charge +2 to +1": {"r²SCAN": -5.37, "HSE06": -5.42, "DD-PBE0": -5.98, "HISS": -6.2, "HSE06, relaxed": -5.45}}, "if_it_parts_into_that_vacancy_and_a_distant_ion": {"added_ions_compared_in_this_cell": 2, "formation_energy_of_the_lowest_at_−1_eV": {"r²SCAN": -3.65, "HSE06": -3.68, "DD-PBE0": -4.24, "HISS": -4.42, "HSE06, relaxed": -3.7}, "its_sum_with_the_neutral_vacancy's_eV": {"r²SCAN": 0.11, "HSE06": -0.04, "DD-PBE0": -0.49, "HISS": -0.3, "HSE06, relaxed": -0.05}, "that_sum_over_the_searched_form_at_−1_eV": {"r²SCAN": -0.54, "HSE06": -0.58, "DD-PBE0": -0.59, "HISS": -0.71, "HSE06, relaxed": -0.57}, "level_(+1/−1)_with_that_sum,_from_the_conduction_edge_eV": {"r²SCAN": 0.16, "HSE06": -0.06, "DD-PBE0": -0.51, "HISS": -0.41, "HSE06, relaxed": -0.09}}, "notes": ["At charge −1 the ion lies 3.2 Å from its site, so that form may be better seen as an added ion near a neutral vacancy.", "In r²SCAN, HSE06 and relaxed HSE06 it's a shallow donor here, unless the ion can leave its site behind, and this form at −1 is at most metastable."], "note_on_the_runs": "A run of rough relaxations has up to four, with the time of all and the steps of the longest.", "run_times": ["rough r²SCAN relaxations of a search, in our DFT code, 32 runs (168 atoms): 108 to 2,351 s each on 4 vCPUs (AMD EPYC, Intel Xeon).", "relaxations with a learned potential, and not DFT (168 atoms): 6 s on one shared H100.", "r²SCAN relaxation and single point, in our DFT code, 4 runs (168 atoms): 173 to 618 s each on 8 vCPUs (AMD EPYC, Intel Xeon).", "single points in HSE06, DD-PBE0, HISS, with the search for lower states, in our DFT code, 2 runs (168 atoms): 45 to 91 s each on one H100.", "HSE06 relaxation and single point, in our DFT code, 2 runs (168 atoms): 27 to 28 s each on one H100.", "r²SCAN force constants by finite differences, in our DFT code, 3 runs (168 atoms): 236 to 518 s each on 8 vCPUs (AMD EPYC, Intel Xeon).", "the molecule F₂ in each method, with its modes, in our DFT code (2 atoms): 341 s on 8 vCPUs (Intel Xeon).", "the molecule O₂ in each method, in our DFT code (2 atoms): 68 s on one H200.", "rough r²SCAN relaxations of a search, in our DFT code (168 atoms): 54 s on 8 vCPUs (AMD EPYC).", "single points in HSE06, DD-PBE0, HISS, with the search for lower states, in our DFT code (168 atoms): 40 s on one H200.", "HSE06 relaxation and single point, in our DFT code (168 atoms): 32 s on one H200.", "single points in r²SCAN, HSE06, DD-PBE0, HISS, with the search for lower states, in our DFT code (168 atoms): 119 s on one H200.", "single points in HSE06, with the search for lower states, in our DFT code (168 atoms): 43 s on one H200."]}